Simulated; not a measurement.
{"formula": "C12H12F6N2O4Si", "space_group": "P2_1/c", "property": "electric field gradients and quadrupole couplings", "method": {"name": "r²SCAN+rVV10", "program": "dft", "known_error": "In our tests on 74 crystals, 83 quadrupole couplings of various elements lay typically 10% from the measured ones, and within 25% four times in five, though small ones can be far off."}, "notes": ["The gradients are for atoms at rest. Vzz is the tensor's principal value of largest size. A coupling is the size of eQVzz/h, for the isotope's tabulated quadrupole moment Q (Stone, IAEA, INDC(NDS)-0833, 2021). A site's number counts its element's sites in the structure's order.", "Our tests had no ²H, and no ¹⁴N in a molecule. Where water or a CH₃, NH₃ or NH₄ group turns, a measured coupling is an average, and can be far smaller.", "The remaining notes are on the crystal's structure and ground state.", "In a crystal of molecules, the gap in r²SCAN+rVV10 was typically 35 to 45% narrower than by G₀W₀ in our tests."], "caution": "Some of these results are doubtful; see the notes after them.", "values": {"sites": {"N": {"Vzz_1e21_V_per_m2": 1.95, "asymmetry": 0.66, "Vzz_axis": "at 85° to the line to its nearest atom, an H", "isotope": "14N", "quadrupole_coupling_size_MHz": 0.964, "highest_NQR_line_MHz": 0.882}, "H1": {"Vzz_1e21_V_per_m2": 2.49, "asymmetry": 0.12, "isotope": "2H", "quadrupole_coupling_size_MHz": 0.172, "highest_NQR_line_MHz": 0.134}, "H2": {"Vzz_1e21_V_per_m2": 2.61, "asymmetry": 0.12, "isotope": "2H", "quadrupole_coupling_size_MHz": 0.181, "highest_NQR_line_MHz": 0.141}, "H3": {"Vzz_1e21_V_per_m2": 2.73, "asymmetry": 0.02, "isotope": "2H", "quadrupole_coupling_size_MHz": 0.189, "highest_NQR_line_MHz": 0.143}, "H4": {"Vzz_1e21_V_per_m2": 2.77, "asymmetry": 0.08, "isotope": "2H", "quadrupole_coupling_size_MHz": 0.192, "highest_NQR_line_MHz": 0.148}, "H5": {"Vzz_1e21_V_per_m2": 2.7, "asymmetry": 0.03, "isotope": "2H", "quadrupole_coupling_size_MHz": 0.186, "highest_NQR_line_MHz": 0.141}, "H6": {"Vzz_1e21_V_per_m2": 2.74, "asymmetry": 0.05, "isotope": "2H", "quadrupole_coupling_size_MHz": 0.189, "highest_NQR_line_MHz": 0.144}, "Si": {"Vzz_1e21_V_per_m2": 1.48, "asymmetry": 0.95}, "C1": {"Vzz_1e21_V_per_m2": 3.19, "asymmetry": 0.74}, "C2": {"Vzz_1e21_V_per_m2": -2.64, "asymmetry": 0.61}, "C3": {"Vzz_1e21_V_per_m2": -3.76, "asymmetry": 0.86}, "C4": {"Vzz_1e21_V_per_m2": 4.46, "asymmetry": 0.12}, "C5": {"Vzz_1e21_V_per_m2": 3.69, "asymmetry": 0.28}, "C6": {"Vzz_1e21_V_per_m2": 3.6, "asymmetry": 0.3}, "O1": {"Vzz_1e21_V_per_m2": -14.7, "asymmetry": 0.02, "isotope": "17O", "quadrupole_coupling_size_MHz": 9.12, "highest_NQR_line_MHz": 2.73}, "O2": {"Vzz_1e21_V_per_m2": 12.7, "asymmetry": 0.26, "isotope": "17O", "quadrupole_coupling_size_MHz": 7.86, "highest_NQR_line_MHz": 2.33}, "F1": {"Vzz_1e21_V_per_m2": 11.5, "asymmetry": 0.23}, "F2": {"Vzz_1e21_V_per_m2": 11.9, "asymmetry": 0.15}, "F3": {"Vzz_1e21_V_per_m2": 11.7, "asymmetry": 0.03}}}, "structure": {"cell": {"a": 9.161, "b": 7.715, "c": 12.83, "beta": 131.4}, "sites": [["N", "4e", 0.2538, 0.1834, 0.3582], ["H", "4e", 0.1201, 0.1425, 0.2663], ["H", "4e", 0.1558, 0.648, 0.0744], ["H", "4e", 0.237, 0.6958, 0.3109], ["H", "4e", 0.2968, 0.1777, 0.7442], ["H", "4e", 0.3618, 0.5923, 0.5414], ["H", "4e", 0.4489, 0.6173, 0.7997], ["Si", "2a", 0, 0, 0], ["C", "4e", 0.1773, 0.0033, 0.4675], ["C", "4e", 0.3156, 0.1242, 0.4801], ["C", "4e", 0.3628, 0.2168, 0.848], ["C", "4e", 0.3828, 0.7293, 0.4051], ["C", "4e", 0.4514, 0.6713, 0.5332], ["C", "4e", 0.499, 0.1681, 0.6022], ["O", "4e", 0.0235, 0.5351, 0.8548], ["O", "4e", 0.2453, 0.5566, 0.0885], ["F", "4e", 0.0424, 0.701, 0.5735], ["F", "4e", 0.0428, 0.5813, 0.3997], ["F", "4e", 0.2374, 0.0483, 0.1229]], "relaxed_in": "r²SCAN+rVV10", "starting_structure": "a measured one from the Crystallography Open Database"}, "ground_state": {"method": "r²SCAN+rVV10", "program": "dft", "energy_above_hull_meV_per_atom": 172, "magnetic_order": "none"}, "notes_on_the_results": {"notes": ["By Löwdin's projections, N's p orbital along the axis of Vzz holds 1.19 electrons, and the two across it 1.35 each on average. These counts move charge from anions to cations, so they compare only between sites with like neighbours, and to about 0.03 electron. In our tests an imbalance of under 0.2 electron followed the gradient poorly.", "Where the asymmetry is near 1, Vzz's sign and axis say little.", "The remaining notes are on the crystal's structure and ground state.", "Its volume ends 6% smaller than in the measured structure from which it began. The calculation leaves out thermal and zero-point expansion."]}, "run_times": {"this_property": ["r²SCAN+rVV10 single point with electric field gradients (74 atoms, 75 k-points): 31 s on 16 vCPUs (Intel Xeon).", "r²SCAN+rVV10 single point (74 atoms, 75 k-points): 31 s on 16 vCPUs (AMD EPYC).", "Together these used 17 vCPU-minutes."]}}